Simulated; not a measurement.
{"formula": "V6AuSb", "space_group": "Pm-3", "property": "plasma frequency and Fermi velocity", "method": {"name": "r²SCAN", "program": "The DFT code and BoltzTraP2 26.3.1", "known_error": "In our tests on 28 metals, its plasma frequencies missed the measured ones by 13% in the median and were mostly too high, most of all in the magnets Fe and FeSn, at 1.7 and 2.6 times the measured."}, "notes": ["BoltzTraP2 interpolated the bands from 742 irreducible k-points. The sums over the Fermi surface are at 300 K, without spin–orbit coupling, averaged over magnetic domains. The plasma frequency is Drude's, unscreened. All electrons are taken to have one mean free path λ, which isn't calculated. Correlations that make electrons heavier are left out.", "These are the figures of the magnetic order that is given, and can change much with that order.", "The remaining notes are on the crystal's structure and ground state.", "r²SCAN can give a metal moments that are too large, or that the real one lacks, and can choose the wrong order."], "caution": "The crystal's structure or ground state is in some doubt; see the notes after the results.", "values": {"plasma_frequency_eV": 1.23, "rms_fermi_velocity_1e5_m_per_s": 1.55, "resistivity_times_mean_free_path_1e-16_ohm_m2": 52.8}, "structure": {"cell": {"a": 4.949}, "sites": [["V", "6f", 0.247, 0, 0.5], ["Au", "1a", 0, 0, 0], ["Sb", "1b", 0.5, 0.5, 0.5]], "relaxed_in": "r²SCAN", "starting_structure": "a calculated one from the Open Quantum Materials Database"}, "ground_state": {"method": "r²SCAN", "program": "dft", "energy_above_hull_meV_per_atom": 22, "magnetic_order": "antiferromagnetic"}, "notes_on_the_results": {"notes": ["On their own k-mesh, these sums have 0.36 states per eV and atom at the Fermi level.", "The remaining notes are on the crystal's structure and ground state.", "In its magnetic order, a distortion strains the crystal by up to 1.0% and shifts atoms by up to 0.04 Å, which is averaged out in the structure that is given."]}, "run_times": {"this_property": ["r²SCAN single point with band energies, 5 runs (8 atoms, 686 k-points, spin-polarised): from 36 s (bands at 112 k-points) to 41 s (bands at 342 k-points) on 16 vCPUs (AMD EPYC), summing to 3.3 min.", "BoltzTraP2, band interpolation and Boltzmann transport, 3 runs (8 atoms, 10 bands): from 5 s (342 irreducible k-points) to 7 s (742 irreducible k-points) on 4 vCPUs (AMD EPYC), summing to 18 s.", "Together these used 54 vCPU-minutes."]}}